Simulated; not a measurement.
{"formula": "Ag2Au4Zn", "space_group": "Cmmm", "property": "relaxed structure and formation energy", "method": {"name": "r²SCAN", "program": "our DFT code", "known_error": "On alloys and other crystals with few anions or none in our tests, it missed measured formation enthalpies by 0.05 eV per atom and volumes by 1.5% on average. Its competing phases and elements may have used any of our builds. Put on one zero, their energies agreed within 0.13 meV per atom in nine of ten, but about one magnetic run in fifty ended in another state."}, "notes": ["A learned potential took the relaxation's first steps, and DFT finished it. No distortion of lower symmetry was looked for, except any that an order of spins or orbitals brings, so the crystal may be unstable against one.", "The values with spin–orbit coupling rest on a further run, with no atom moved. All the others leave it out.", "The hull is built from a list of measured and predicted phases of these elements, in the same method. Most of those were relaxed by a learned potential and then loosely by DFT, which in a few left the potential's cell as it was.", "In our tests the cohesive energies of 22 transition metals missed by 0.4 eV per atom on average, and a compound carries its elements' errors in proportion.", "The states at the Fermi level are averaged over about 0.1 eV.", "A label such as Au1 counts that element's sites, in the structure's order.", "The formation energy is relative to fcc Ag, fcc Au and hcp Zn.", "Our list of phases has no other structure of this formula, so none was compared."], "structure": {"cell": {"a": 2.898, "b": 28.995, "c": 2.868}, "sites": [["Ag", "4i", 0, 0.2087, 0], ["Au", "4i", 0, 0.0621, 0], ["Au", "4j", 0, 0.3625, 0.5], ["Zn", "2c", 0.5, 0, 0.5]], "relaxed_in": "r²SCAN", "before_relaxation": {"source": "a calculated one from the Alexandria database", "space_group": "Cmmm", "cell": {"a": 2.941, "b": 29.088, "c": 2.908}, "sites": [["Ag", "4i", 0, 0.2084, 0], ["Au", "4i", 0, 0.0625, 0], ["Au", "4j", 0, 0.3628, 0.5], ["Zn", "2c", 0.5, 0, 0.5]]}}, "values": {"formation_energy_eV_per_atom": -0.063, "energy_above_hull_meV_per_atom": 60, "cohesive_energy_eV_per_atom": 3.05, "band_gap_eV": 0.0, "states_at_fermi_level_per_eV_per_atom": 0.26, "unenhanced_sommerfeld_coefficient_mJ_per_K2_per_mol_of_atoms": 0.62, "density_g_per_cm3": 14.73, "volume_Å3_per_atom": 17.21, "magnetic_order": "none", "formation_energy_with_spin_orbit_eV_per_atom": -0.063, "band_gap_with_spin_orbit_eV": 0.0, "states_at_fermi_level_with_spin_orbit_per_eV_per_atom": 0.27, "dimensions_of_bonding": 3, "is_polar": false, "nearest_neighbours_Å": {"Au–Zn": 2.72, "Ag–Ag": 2.8, "Au–Au": 2.87}, "neighbours": {"Ag": "6 Ag (2 at 2.80, 2 at 2.87 and 2 at 2.90 Å) and 4 Au at 2.90 Å", "Au1": "4 Zn at 2.72 Å and 8 Au (2 at 2.87, 2 at 2.90 and 4 at 2.99 Å) [cuboctahedron]", "Au2": "8 Au (2 at 2.87, 2 at 2.90 and 4 at 2.99 Å) and 4 Ag at 2.90 Å [cuboctahedron]", "Zn": "8 Au at 2.72 Å and 4 Zn (2 at 2.87 and 2 at 2.90 Å) [cuboctahedron]"}, "lowest_mixture_of_other_formulas": [{"formula": "AgAu", "space_group": "P4/mmm", "share_of_atoms": 0.429, "formation_energy_eV_per_atom": -0.079, "structure_is_by_analogy": true}, {"formula": "Au3Zn", "space_group": "Cmce", "share_of_atoms": 0.286, "formation_energy_eV_per_atom": -0.149, "structure_is_from": "the Materials Project"}, {"formula": "AgAu2Zn", "space_group": "P4/mmm", "share_of_atoms": 0.286, "formation_energy_eV_per_atom": -0.162, "structure_is_by_analogy": true}], "energy_above_that_mixture_meV_per_atom": 60}, "repeats": [{"of": "relaxation and ground state", "report": ["VASP relaxed Ag₂Au₄Zn again in r²SCAN, from our DFT code's structure but with its own starting spins, with VASP's own PAW files and energies of the elements. Our DFT code's values are in brackets.", "It has space group Cmmm, with a = 2.908 Å (2.898 Å), b = 28.924 Å (28.995 Å), c = 2.868 Å (2.868 Å), and no atom shifted by more than 0.007 Å within the cell.", "Formation energy: −0.062 eV per atom (−0.063).", "Volume: 17.23 Å³ per atom (17.21).", "Gap: 0.00 eV (0.00)."], "run_times": {"this_calculation": ["The learned potential PET-OMat, finite-difference Hessian to precondition DFT's relaxation, 2 runs (7 atoms): 9 s each on 4 vCPUs."]}}], "notes_on_the_results": {"notes": ["No lower state came from starting with parallel spins."]}, "run_times": {"relaxation_and_ground_state": ["The learned potential PET-MAD, first guess at the structure, which DFT may not use (7 atoms): 8 s on 4 vCPUs (Intel Xeon).", "Our DFT code, r²SCAN single point, 5 runs (7 atoms): from 16 s (280 k-points, light settings) to 38 s (720 k-points) on 4 vCPUs (Intel Xeon), summing to 2.0 min.", "Our DFT code, r²SCAN relaxation, 2 runs (7 atoms): 12 s (320 k-points, 6 steps) and 17 s (720 k-points, 4 steps) on 16 vCPUs (Intel Xeon).", "Our DFT code, r²SCAN single point with band energies (7 atoms, 360 k-points, bands at 334 k-points): 15 s on 16 vCPUs (Intel Xeon).", "Our DFT code, r²SCAN single point with density of states (7 atoms, 180 k-points, 1,440-point k-mesh for the density of states): 38 s on 4 vCPUs (Intel Xeon).", "Our DFT code, r²SCAN+SOC single point with density of states (7 atoms, 180 k-points, 1,440-point k-mesh for the density of states): 30 s on 16 vCPUs (Intel Xeon).", "Together these used 31 vCPU-minutes."]}}